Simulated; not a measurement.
{"formula": "Mg2NiAu8", "space_group": "Immm", "property": "electric field gradients and quadrupole couplings", "method": {"name": "r²SCAN", "program": "dft", "known_error": "These runs use's own PAW data, which differ from the ground state's."}, "notes": ["The gradients are for atoms at rest. Vzz is the tensor's principal value of largest size. A coupling is the size of eQVzz/h, for the isotope's tabulated quadrupole moment Q (Stone, IAEA, INDC(NDS)-0833, 2021). A site's number counts its element's sites in the structure's order.", "Spin–orbit coupling is left out, which can move the gradients at and beside Au. In our tests it moved some heavy elements' by next to nothing, and Bi's in Bi₂Se₃ by over half."], "caution": "Some of these results are doubtful; see the notes after them.", "structure": {"cell": {"a": 4.499, "b": 6.282, "c": 13.434}, "sites": [["Mg", "4i", 0, 0, 0.3074], ["Ni", "2a", 0, 0, 0], ["Au", "4h", 0, 0.2434, 0.5], ["Au", "4j", 0.5, 0, 0.1785], ["Au", "8l", 0, 0.2765, 0.1352]], "relaxed_in": "r²SCAN", "starting_structure": "a calculated one from the Alexandria database"}, "values": {"sites": {"Mg": {"Vzz_1e21_V_per_m2": -1.44, "asymmetry": 0.31, "isotope": "25Mg", "quadrupole_coupling_size_MHz": 6.92, "highest_NQR_line_MHz": 2.04}, "Ni": {"Vzz_1e21_V_per_m2": null}, "Au1": {"Vzz_1e21_V_per_m2": 8.68, "asymmetry": 0.15, "Vzz_axis": "along b (towards a neighbouring Au)", "isotope": "197Au", "quadrupole_coupling_size_MHz": 115, "highest_NQR_line_MHz": 57.6}, "Au2": {"Vzz_1e21_V_per_m2": -10.0, "asymmetry": 0.13, "Vzz_axis": "along c", "isotope": "197Au", "quadrupole_coupling_size_MHz": 133, "highest_NQR_line_MHz": 66.6}, "Au3": {"Vzz_1e21_V_per_m2": -15.0, "asymmetry": 0.69, "Vzz_axis": "towards a neighbouring Ni", "isotope": "197Au", "quadrupole_coupling_size_MHz": 199, "highest_NQR_line_MHz": 107}}}, "ground_state": {"method": "r²SCAN", "program": "dft", "energy_above_hull_meV_per_atom": 78, "magnetic_order": "none"}, "notes_on_the_results": {"notes": ["In 10²¹ V/m², Vzz comes out as −0.2 (asymmetry 0.06) at Ni. That isn't given as a value, since it changes much with the k-points.", "By Löwdin's projections in the DFT code, Au1's d orbitals hold 9.79 electrons, and dxy + dx²−y² − (dxz + dyz)/2 − dz² is −0.03, with z along the axis of Vzz; Au2's d orbitals hold 9.79 electrons, and dxy + dx²−y² − (dxz + dyz)/2 − dz² is +0.01, with z along the axis of Vzz; Au3's d orbitals hold 9.79 electrons, and dxy + dx²−y² − (dxz + dyz)/2 − dz² is +0.03, with z along the axis of Vzz. These counts move charge from anions to cations, so they compare only between sites with like neighbours, and to about 0.03 electron. A positive imbalance makes Vzz more positive, but uneven p orbitals, which aren't counted, often outweigh it.", "The gradient at Au1, Au2 and Au3 is less sure than the known error says. Those of linear gold(I) were 11 to 38% too small, and those of square-planar gold(III) up to 1.9 mm/s off, most of all where the measured one is near zero.", "At Mg, a coarser mesh of k-points may change the gradient by up to a quarter, or by 0.04 × 10²¹ V/m² where it is small."]}, "run_times": {"this_property": ["r²SCAN single point with electric field gradients (11 atoms, 960 k-points): 2.2 min on 4 vCPUs (Intel Xeon).", "r²SCAN single point with electric field gradients on a coarser k-mesh as a check (11 atoms, 480 k-points): 35 s on 4 vCPUs (Intel Xeon).", "r²SCAN single point (11 atoms, 480 k-points): 84 s on 4 vCPUs (Intel Xeon).", "Together these used 17 vCPU-minutes."]}}